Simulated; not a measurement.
{"property": "XPS core-level shifts at a defect", "host": "wurtzite AlN", "formula": "AlN", "space_group": "P6_3mc", "defect": "Ga on a site of Al next to a vacancy of N", "symbol": "Ga_Al–v_N(-1)", "charge": -1, "series": ["Core-level shifts of Ga in wurtzite AlN", "Core-level shifts of the host's atoms around a guest on a site of Al next to a vacancy of N in wurtzite AlN"], "method": "Every value is calculated by DFT, and not measured, in the plane-wave PAW program VASP 6.6.1. The cell has 160 sites, on a lattice from r²SCAN in our DFT code, with one mean-value k-point, a cutoff of 410 eV, a finer grid for the density than usual and the PAW files Al_GW, Ga_d_GW and N. The start is the lowest state of this charge in an earlier search of many sites, shapes and spins, in r²SCAN and HSE06. Its relaxation is in the meta-GGA r²SCAN, as a closed shell. That state's bonds, charges and core levels are used to choose at most three atoms, within 5.5 Å of the defect. On that structure, r²SCAN, the screened hybrid HSE06 and the GGA PBEsol give each one's binding energy as the difference of two total energies (ΔSCF), without and with a whole core hole. Its electron leaves the cell, the valence electrons relax, and the atoms and the other core electrons are held. The hole has no spin, and there is no spin–orbit coupling. Such an energy holds a constant of the PAW file, so only its shift is given, from a reference in the same supercell. Our own code aligns each cell with the perfect one by its far atoms' core levels, and takes out the potential of a charged defect's images, as Kumagai and Oba's point charges (Phys. Rev. B 89, 195205) in the crystal's calculated static permittivity. Bader charges are from critic2, with the smooth valence density summed in the whole density's basins, so they can differ from all-electron ones. The warm-ups start from neutral atoms' density, which in a charged cell draws a harmless warning from VASP's mixer (BRMIX).", "definitions": "A positive shift is to a higher binding energy. It's that between two peaks of one sample, with one Fermi level, in the limit of few defects. A defect that moves the Fermi level also moves all the peaks together, which isn't counted. A charged defect's own potential is counted, with no screening by free carriers or by a nearby defect of the other sign. The initial-state part is from the Kohn–Sham core level in the ground state, and the screening part is the rest, which is negative where the electrons screen the hole better than at the reference. The final state is the one that an SCF with a closed shell reached, and there are no satellites, widths or intensities. Few atoms lie beside a dilute defect, so a shift doesn't show that its peak could be seen. A small v is a vacancy.", "lab_check": "This method missed its lab check, whose mark was a mean miss of 25%. On 36 shifts of a host's atom with one or two known bonds changed, r²SCAN's mean miss was 0.63 eV, or 56% of the measured shifts' mean size (59% in HSE06 and 52% in PBEsol). Of the 34 that were measured at 0.3 eV or more, it gave 33 the right sign and 1 almost no shift, but it gave the smaller shift of Si–H in silicon the wrong sign. All are lines of O, C, Si, Ge or As, so no metal's line was checked, and none was measured at a lone defect in a bulk crystal. They are of the same bond at a surface, at an interface or in a film, where its strain, screening and charge differ. Our shift was too large in 13 of the 14 where our defect was charged (mostly O–H), and too small in 15 of the 22 where it was neutral. On 6 shifts between two forms of a guest, mostly in heavily doped or implanted samples, r²SCAN's mean miss was 2.55 eV (89%), with every sign right. Most of that miss is from two shifts in SiO₂ between forms of opposite charge, which it made about 2.5 times too large.", "known_error": "In our tests in r²SCAN, a cell about twice as large moved 35 shifts at 16 charged defects by a mean 0.02 eV (1.5% of their mean size) and at most 0.08, and 12 shifts at 6 neutral ones by a mean 0.04 eV (6%) and at most 0.15, at a deep defect in silicon. A cutoff of 600 eV with harder PAW files for the light elements moved 20 shifts by a mean 0.01 eV (0.7%). Like atoms' core levels in the perfect cells differ by up to 0.04 eV, and mostly by under 0.01, so a shift of under 0.1 eV means little. Searching 61 defects again, with three times the random moves, found a lower state at 7 of their 183 stable charges (4%).", "notes": ["Any electrons in the empty site are counted in its neighbours' Bader charges, and can be shared out unevenly among like atoms, so only their sum is reliable.", "In our tests on a few gas molecules, the frozen core of this PAW file for Al put two Al 2p shifts a mean 0.15 eV (12%) off all-electron ΔSCF's in PySCF."], "lines": [{"line": "Ga 2p", "atom": "Ga1", "which": "the defect's own Ga", "neighbours_in_r²SCAN": "3 N at 2.01 to 2.04 Å", "Bader_charge_in_r²SCAN_e": 0.47, "against": "the line of Ga_Al(0) in the same crystal", "shift_eV": {"r²SCAN": -1.42, "HSE06": -1.41, "PBEsol": -1.34}, "agreement_between_methods": "The three methods agree on the sign. They span 0.08 eV, or 6% of their mean size.", "parts_in_r²SCAN_eV": {"initial_state": -0.95, "screening": -0.47}, "alignment_and_images_included_in_r²SCAN_eV": -0.43, "reference_sites_in_r²SCAN": [{"neighbours": "4 N at 1.94 to 1.95 Å", "Bader_charge_e": 1.6}]}, {"line": "N 1s", "atom": "N7", "which": "the N whose bonds the defect changes most, or one of several such, which is on or near a site of its own, 2.0 Å from the nearest part of the defect", "neighbours_in_r²SCAN": "3 Al at 1.86 to 1.87 Å and 1 Ga at 2.04 Å", "Bader_charge_in_r²SCAN_e": -2.23, "against": "the line of N in the perfect crystal", "shift_eV": {"r²SCAN": -0.86, "HSE06": -0.85, "PBEsol": -0.82}, "agreement_between_methods": "The three methods agree on the sign. They span 0.04 eV, or 5% of their mean size.", "parts_in_r²SCAN_eV": {"initial_state": -0.51, "screening": -0.35}, "alignment_and_images_included_in_r²SCAN_eV": -0.42, "reference_sites_in_r²SCAN": [{"neighbours": "4 Al at 1.89 to 1.90 Å", "Bader_charge_e": -2.41}]}, {"line": "Al 2p", "atom": "Al4", "which": "the Al whose bonds the defect changes most, or one of several such, which is on or near a site of its own, 1.8 Å from the nearest part of the defect", "neighbours_in_r²SCAN": "3 N at 1.90 to 1.96 Å", "Bader_charge_in_r²SCAN_e": 1.68, "against": "the line of Al in the perfect crystal", "shift_eV": {"r²SCAN": -0.95, "HSE06": -0.92, "PBEsol": -0.84}, "agreement_between_methods": "The three methods agree on the sign. They span 0.11 eV, or 12% of their mean size.", "parts_in_r²SCAN_eV": {"initial_state": -0.28, "screening": -0.67}, "alignment_and_images_included_in_r²SCAN_eV": -0.42, "reference_sites_in_r²SCAN": [{"neighbours": "4 N at 1.89 to 1.90 Å", "Bader_charge_e": 2.41}]}], "structure_in_r²SCAN": {"shape": "One Ga lies on a 4-fold site of Al, with 3 N at 2.01 to 2.04 Å. A 4-fold site of N is empty, 1.78 Å from the Ga.", "largest_force_eV_per_Å": 0.02, "triplet_above_the_closed_shell_at_this_structure_and_k_point_eV": 0.81, "nearest_and_most_shifted_atoms": {"columns": "atom, x, y and z (Å from the defect's middle), Bader charge (e), and initial-state shift (eV; Al 2p, Ga 2p and N 1s) from its own site in the perfect crystal, or for one of the defect's own atoms from its reference", "rows": ["Ga1 0.079 0.041 -0.885 +0.47 -0.95", "Al2 1.371 0.796 1.365 +2.23 +0.07", "Al3 -0.171 -1.732 1.605 +1.71 -0.25", "Al4 -1.591 0.727 1.610 +1.68 -0.28", "N5 1.642 0.953 -1.765 -2.25 -0.94", "N6 -1.636 0.863 -1.632 -2.23 -0.51", "N7 -0.078 -1.852 -1.641 -2.23 -0.51", "Al8 3.041 -0.025 -1.034 +2.41 -0.55", "Al9 1.493 2.653 -1.032 +2.41 -0.55", "Al10 -0.114 -0.061 3.900 +2.41 -0.41", "N11 1.410 -2.665 0.921 -2.41 -0.22", "N12 -1.604 2.562 0.925 -2.41 -0.23", "N13 1.455 0.846 3.329 -2.42 -0.35", "Al14 1.450 -2.693 -0.991 +2.41 -0.44", "Al15 -1.607 2.611 -0.987 +2.41 -0.44", "N16 1.468 2.642 0.876 -2.41 -0.37", "Al17 1.506 0.872 -3.585 +2.41 -0.71", "N18 -0.081 -1.913 3.498 -2.45 -0.65", "N19 -1.703 0.893 3.501 -2.45 -0.66"]}, "references": {"Ga_Al(0)": "One Ga lies on a 4-fold site of Al, with 4 N at 1.94 to 1.95 Å."}, "primitive_cell_Å": ["3.1071 0.0000 0.0000", "-1.5536 2.6908 0.0000", "0.0000 0.0000 4.9789"], "supercell_matrix": [[-4, 0, 0], [1, -2, 2], [2, 5, 0]], "nearest_image_Å": 12.4}, "run_times": ["r²SCAN relaxation in VASP, with core levels and a triplet's single point, 2 runs (159 to 160 atoms): 439 to 936 s each on 16 vCPUs (AMD EPYC, Intel Xeon).", "r²SCAN relaxation of the perfect cell in VASP, with core levels (160 atoms): 212 s on 16 vCPUs (AMD EPYC).", "r²SCAN single point in VASP, and its Bader charges in critic2, 3 runs (159 to 160 atoms): 374 to 771 s each on 16 vCPUs (AMD EPYC).", "r²SCAN single points without a core hole and with each, in VASP, from a semilocal warm-up, 4 runs (159 to 160 atoms): 349 to 1,004 s each on 16 vCPUs (AMD EPYC, Intel Xeon).", "HSE06 single point without a core hole, in VASP, from a semilocal warm-up, 3 runs (159 to 160 atoms): 625 to 705 s each on 16 vCPUs (AMD EPYC, Intel Xeon).", "HSE06 single point with a core hole, in VASP, from a semilocal warm-up, 6 runs (159 to 160 atoms): 332 to 784 s each on 16 vCPUs (AMD EPYC, Intel Xeon).", "PBEsol single points without a core hole and with each, in VASP, from a semilocal warm-up, 4 runs (159 to 160 atoms): 110 to 260 s each on 16 vCPUs (AMD EPYC).", "PBEsol single point without a core hole, in VASP, from a semilocal warm-up (160 atoms): 184 s on 16 vCPUs (AMD EPYC)."]}